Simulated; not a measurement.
{"formula": "EuRe2O8", "space_group": "P-3m1", "property": "Mössbauer parameters", "of": {"nucleus": "151Eu"}, "method": {"name": "r²SCAN+rVV10", "program": "dft", "known_error": "In our tests its isomer shifts missed 26 measured ones by 1.3 mm/s on average, of a range of 14."}, "notes": ["The parameters are for atoms at rest. Velocities are for the γ ray of 21.54 keV. The coupling is eQVzz, for the ground level's tabulated quadrupole moment Q of +903 mb (Stone, IAEA, INDC(NDS)-0833, 2021).", "The isomer shift is against EuF₃, from the density at the nucleus by a straight line that is fitted to the measured shifts of 26 sites. It spreads the shifts of Eu(II) about half as widely again as they are measured. For Eu(III) it has held only in oxides and a fluoride. Beside Cl and Br, r²SCAN left that ion partly divalent, and its shift 4 mm/s too low. We haven't compared this nucleus's calculated couplings with measured ones.", "Spin–orbit coupling is left out, which can move the gradients at and beside Eu and Re. In our tests it moved some heavy elements' by next to nothing, and Bi's in Bi₂Se₃ by over half.", "The gradients are those of the magnetic state, whose order, uneven filling of the orbitals or slight distortion can give a site a gradient or an asymmetry that the structure's symmetry forbids.", "The remaining notes are on the crystal's structure and ground state.", "r²SCAN can make the volume of a compound of divalent Eu 5% too small.", "r²SCAN puts europium's filled 4f states too high, so the real gap may be much wider than r²SCAN's.", "r²SCAN+rVV10 can choose the wrong magnetic order, or give one to a crystal that really has none."], "caution": "The crystal's structure or ground state is in some doubt; see the notes after the results.", "values": {"sites": {"Eu": {"isomer_shift_mm_per_s": -10.3, "quadrupole_coupling_mm_per_s": 13.32, "Vzz_1e21_V_per_m2": 10.6, "asymmetry": 0, "Vzz_axis": "along c"}}}, "structure": {"cell": {"a": 6.465, "c": 4.835}, "sites": [["Eu", "1a", 0, 0, 0], ["Re", "2d", "1/3", "2/3", 0.3632], ["O", "2d", "1/3", "2/3", 0.7175], ["O", "6i", 0.1852, 0.8148, 0.2553]], "relaxed_in": "r²SCAN+rVV10", "starting_structure": "a calculated one from the Materials Project"}, "ground_state": {"method": "r²SCAN+rVV10", "program": "dft", "energy_above_hull_meV_per_atom": 2, "magnetic_order": "ferromagnetic", "kind_of_order_is_decided_in_this_method": false}, "notes_on_the_results": {"notes": ["No hyperfine field is given, since in our tests at Eu and Gd its contact part was 3 to 8 times the whole measured field.", "The remaining notes are on the crystal's structure and ground state.", "The crystal's relaxation began in space group P-3 with 11 atoms in the primitive cell, and ended within 0.03 Å of the higher symmetry of space group P-3m1.", "The magnetic order is undecided, since the lowest states are too close to rank with confidence."]}, "run_times": {"this_property": ["r²SCAN+rVV10 single point with electric field gradients, 2 runs (11 atoms, spin-polarised): 33 s (576 k-points) and 55 s (1,300 k-points) on 16 vCPUs (Intel Xeon)."]}}